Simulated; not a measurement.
{"material": "amorphous SiO₂/largely crystalline HfO₂ with an oxide layer of 50% U and 50% Zr", "family": "dipole layers between amorphous silica and largely crystalline hafnia", "design": {"dopant": "U", "codopant": "Zr", "share": 50}, "added_cations_1e14_per_cm2": {"U": 3.63, "Zr": 3.63}, "method": "Learned potentials made this structure. NEP89 quenched the two films, and PET-MAD relaxed them, and then, with every mass set to 25 u, melted the middle of the stack at 5000 K, held it at 3200 K for 4.5 ps, cooled it to 1400 K in 9 ps and then to 100 K, and relaxed it. r²SCAN at 500 eV (PAW, Γ point, dipole correction) then relaxed it for up to 12 steps, towards 0.12 eV/Å. Atoms tagged 0 stayed where the potentials put them, and those tagged 2 moved as one body. The undoped stacks' and crystalline oxides' values were calculated beforehand in the DFT code, with the same PAW files. A threshold shift is the vacuum step of a blank, which is the same stack with a layer of HfO₂, less this stack's.", "check_against_measurements": "This method missed its check: for six elements, differences between mean shifts were 0.32 V off, where 0.25 was allowed and predicting no change gives 0.44. That supports a large change's direction, and not its size. The other quantities are unchecked. No measured shift was compared for U. No measured shift was compared for Zr.", "limits": "There is no silicon channel, gate metal or fixed charge, and the layer was put at the interface by hand. The potentials have no explicit long-range electrostatics. PET-MAD's energies favour large dipoles more than r²SCAN's do, so it probably exaggerates differences between layers. The slab's free faces can set its gap. The melt's height is fixed by an assumed volume for each oxide, which the added thickness mostly repeats.", "note": "This is one small glass. Its step scatters from glass to glass by 0.6 to 1.2 V, depending on the layer, so only the mean of many is a prediction. A state's shares are as the DFT code divides it among the atoms, and another division would give other shares.", "zero_of_the_shifts": "The blank only adds HfO₂ to HfO₂, which should shift nothing, yet its vacuum step lies 0.26 ± 0.05 V from that of the stack with no layer, for an unknown cause. So the zero of these shifts is unsure by about that much, and those from the blank were mostly more negative than the measured ones. This layer's mean shift is negative from the blank and positive from the stack with no layer, so the calculation doesn't show which way it moves a threshold.", "threshold_shift_of_all_cells_V": {"mean": -0.184, "standard_error": 0.067, "cells": 123, "mean_from_the_stack_with_no_layer": 0.084}, "r2SCAN": {"vacuum_step_hafnia_less_silica_eV": -0.671, "slab_gap_eV": 1.573, "highest_filled_state_shares": {"O": 0.94, "Si": 0.0, "Hf": 0.05, "Zr": 0.0, "U": 0.0}, "lowest_empty_state_shares": {"O": 0.1, "Si": 0.0, "Hf": 0.0, "Zr": 0.0, "U": 0.89}, "threshold_shift_V": -1.018, "largest_force_left_eV_per_angstrom": 0.063, "dopants": {"U": {"effective_coordination_number": 4.6, "oxygen_bond_angstrom": 2.023, "share_of_its_oxygens_on_Si": 0.0, "share_of_its_oxygens_on_Hf": 0.47}, "Zr": {"effective_coordination_number": 4.92, "oxygen_bond_angstrom": 2.056, "share_of_its_oxygens_on_Si": 0.31, "share_of_its_oxygens_on_Hf": 0.38}}, "Si_O_Si_bridges": 45, "oxygens_on_one_Si": 6, "O_O_bonds": 0}, "structure_from_the_learned_potentials": {"cell_angstrom": [10.5, 10.5, 30.0], "elements": "O O O O O O O O O Si O O Si Si O Si Si Si O O O O O O O Si O O O O O Si O O O O O O O O O O Si Si Si O Si O O O Si O O O Si Si O O Si Si Si O Si O Si Si O O Si O Si Si O Hf O O O O O O O Hf Hf O O O Hf Hf O Hf O O O Hf Hf O Hf O O O Hf O O O O O O Hf O O O O Hf O O Hf O Hf Hf O O O O Hf O Hf O O O O O Hf O Hf Hf O Hf Hf O Hf O Hf O O Zr O O O O O O U U O O O O O O Zr Zr O O O U O O O Zr O U O", "tags": "1001000100101011101011011101100011011110001100100000001011101111101100002221211212211121211222111111121212112122211111221221121112222212212221221111111111111111111111111111", "positions_angstrom": [[4.458, 3.002, 9.292], [7.977, 2.748, 6.976], [0.426, 9.484, 7.558], [1.526, 6.753, 15.176], [2.584, 2.646, 5.848], [4.185, 0.449, 6.309], [9.515, 9.741, 5.371], [1.57, 5.649, 9.957], [2.039, 4.202, 7.874], [7.746, 1.691, 8.171], [1.51, 1.73, 12.923], [6.371, 1.012, 7.714], [3.253, 1.751, 9.328], [0.568, 9.525, 5.931], [6.256, 4.09, 13.351], [5.118, 4.543, 9.537], [1.71, 5.69, 11.558], [9.56, 9.828, 8.346], [6.307, 10.132, 10.481], [1.297, 8.131, 5.434], [8.618, 6.097, 10.256], [3.919, 0.356, 9.852], [8.597, 4.931, 5.734], [4.282, 0.609, 19.063], [7.516, 1.956, 9.771], [2.488, 2.715, 12.119], [0.085, 3.268, 6.346], [8.439, 5.481, 12.794], [5.147, 5.384, 10.977], [8.351, 9.051, 7.59], [9.152, 0.88, 8.176], [5.559, 10.349, 6.967], [5.767, 1.936, 14.662], [0.249, 6.221, 12.096], [2.138, 6.81, 7.61], [2.336, 2.305, 10.539], [9.737, 9.359, 9.865], [6.345, 1.799, 12.074], [1.882, 4.234, 12.246], [9.245, 4.48, 8.318], [2.243, 1.184, 8.0], [7.773, 6.522, 7.685], [9.144, 6.496, 11.735], [4.534, 6.87, 11.446], [9.147, 3.828, 6.81], [1.614, 5.299, 5.551], [5.557, 2.616, 13.236], [8.038, 7.598, 5.348], [1.598, 0.23, 5.598], [6.657, 4.666, 8.945], [1.607, 3.85, 6.356], [4.051, 5.562, 8.868], [10.165, 6.702, 6.714], [6.602, 9.758, 5.827], [7.14, 0.931, 11.0], [1.216, 6.734, 6.275], [0.388, 9.889, 12.188], [3.299, 1.34, 16.273], [4.953, 9.587, 9.771], [2.69, 1.112, 6.431], [7.424, 4.976, 14.003], [5.412, 7.373, 12.684], [9.498, 9.537, 11.457], [4.511, 8.15, 10.399], [1.126, 0.212, 13.396], [8.066, 5.465, 8.866], [4.006, 2.714, 12.697], [8.463, 0.265, 11.684], [8.619, 6.443, 6.312], [5.19, 9.317, 8.199], [2.451, 5.576, 8.622], [8.099, 9.102, 5.978], [5.425, 3.918, 22.834], [3.955, 7.419, 24.222], [2.66, 2.172, 24.597], [1.809, 3.424, 18.807], [5.102, 9.168, 24.647], [6.7, 5.778, 20.942], [9.207, 5.661, 20.635], [7.954, 3.92, 22.644], [1.486, 0.313, 19.157], [6.542, 5.668, 23.125], [1.291, 2.172, 23.122], [1.529, 2.185, 20.979], [0.116, 0.296, 14.639], [4.165, 7.312, 18.542], [1.292, 9.17, 23.119], [2.795, 7.339, 20.5], [10.353, 2.168, 24.648], [2.925, 0.441, 20.546], [9.261, 7.592, 18.847], [2.66, 9.173, 24.594], [2.658, 5.674, 24.595], [3.955, 0.418, 24.224], [8.347, 3.935, 20.554], [7.402, 8.68, 16.076], [2.912, 3.988, 20.497], [4.005, 9.082, 20.519], [1.666, 5.633, 21.012], [9.364, 2.134, 20.756], [5.458, 9.32, 19.11], [2.705, 7.42, 22.637], [1.504, 9.077, 21.003], [5.1, 5.668, 24.647], [4.059, 2.303, 20.829], [7.909, 5.671, 24.601], [9.53, 0.389, 18.785], [5.53, 2.2, 19.373], [0.175, 3.921, 22.835], [6.69, 7.556, 18.985], [0.176, 7.421, 22.834], [10.353, 9.17, 24.647], [9.206, 7.42, 24.227], [10.114, 8.971, 17.025], [0.726, 1.904, 17.135], [10.066, 0.438, 16.506], [5.224, 9.88, 17.078], [0.195, 9.144, 19.295], [3.954, 3.918, 24.225], [7.955, 0.42, 22.642], [9.31, 9.18, 20.765], [7.911, 2.172, 24.602], [7.956, 7.419, 22.643], [0.292, 2.047, 19.254], [6.805, 2.108, 20.991], [6.542, 2.17, 23.127], [2.373, 9.159, 16.834], [8.906, 8.088, 11.973], [9.847, 5.798, 16.917], [2.705, 0.42, 22.638], [5.427, 0.42, 22.835], [9.208, 0.419, 24.226], [0.176, 0.42, 22.831], [1.29, 5.672, 23.121], [5.624, 5.71, 19.193], [5.102, 2.169, 24.652], [6.543, 9.17, 23.124], [8.151, 0.401, 20.511], [5.429, 7.419, 22.834], [9.205, 3.919, 24.228], [7.911, 9.172, 24.6], [8.122, 7.388, 20.549], [2.702, 3.92, 22.64], [10.352, 5.67, 24.649], [3.672, 10.005, 15.457], [3.869, 3.903, 15.712], [1.014, 3.947, 15.226], [4.328, 3.897, 18.757], [8.409, 4.209, 15.089], [7.167, 5.6, 17.348], [5.526, 9.928, 14.529], [2.735, 3.176, 16.906], [8.54, 7.319, 16.927], [2.452, 5.413, 17.291], [6.182, 2.414, 17.288], [6.752, 9.232, 20.955], [6.89, 6.267, 14.792], [4.124, 5.711, 20.561], [9.467, 7.021, 14.778], [5.829, 7.936, 14.515], [7.815, 3.663, 17.2], [2.505, 10.007, 13.848], [8.344, 1.349, 16.25], [1.526, 7.584, 18.9], [0.022, 5.466, 14.859], [2.974, 6.624, 11.908], [6.812, 0.42, 18.987], [6.835, 3.954, 19.18], [6.439, 0.726, 16.119], [9.241, 3.397, 18.554], [2.569, 7.262, 17.008], [4.121, 7.819, 15.448]]}, "structure_after_r2SCAN": {"cell_angstrom": [10.5, 10.5, 30.0], "elements": "O O O O O O O O O Si O O Si Si O Si Si Si O O O O O O O Si O O O O O Si O O O O O O O O O O Si Si Si O Si O O O Si O O O Si Si O O Si Si Si O Si O Si Si O O Si O Si Si O Hf O O O O O O O Hf Hf O O O Hf Hf O Hf O O O Hf Hf O Hf O O O Hf O O O O O O Hf O O O O Hf O O Hf O Hf Hf O O O O Hf O Hf O O O O O Hf O Hf Hf O Hf Hf O Hf O Hf O O Zr O O O O O O U U O O O O O O Zr Zr O O O U O O O Zr O U O", "tags": "1001000100101011101011011101100011011110001100100000001011101111101100002221211212211121211222111111121212112122211111221221121112222212212221221111111111111111111111111111", "positions_angstrom": [[4.443, 3.005, 9.301], [7.977, 2.748, 6.976], [0.426, 9.484, 7.558], [1.371, 6.673, 15.163], [2.584, 2.646, 5.848], [4.185, 0.449, 6.309], [9.515, 9.741, 5.371], [1.552, 5.654, 9.945], [2.039, 4.202, 7.874], [7.746, 1.691, 8.171], [1.357, 1.771, 12.874], [6.371, 1.012, 7.714], [3.238, 1.754, 9.331], [0.568, 9.525, 5.931], [6.111, 4.095, 13.276], [5.114, 4.542, 9.54], [1.664, 5.698, 11.548], [9.56, 9.828, 8.346], [6.273, 10.116, 10.478], [1.297, 8.131, 5.434], [8.6, 6.106, 10.25], [3.895, 0.359, 9.85], [8.597, 4.931, 5.734], [4.105, 0.487, 19.003], [7.5, 1.946, 9.769], [2.395, 2.714, 12.089], [0.085, 3.268, 6.346], [8.347, 5.503, 12.783], [5.121, 5.392, 10.97], [8.351, 9.051, 7.59], [9.152, 0.88, 8.176], [5.559, 10.349, 6.967], [5.678, 1.932, 14.621], [0.191, 6.212, 12.088], [2.138, 6.81, 7.61], [2.283, 2.306, 10.509], [9.688, 9.34, 9.858], [6.272, 1.8, 12.038], [1.839, 4.244, 12.224], [9.245, 4.48, 8.318], [2.243, 1.184, 8.0], [7.773, 6.522, 7.685], [9.091, 6.506, 11.734], [4.484, 6.874, 11.414], [9.147, 3.828, 6.81], [1.614, 5.299, 5.551], [5.456, 2.596, 13.195], [8.038, 7.598, 5.348], [1.598, 0.23, 5.598], [6.657, 4.666, 8.945], [1.607, 3.85, 6.356], [4.051, 5.562, 8.868], [10.165, 6.702, 6.714], [6.602, 9.758, 5.827], [7.091, 0.925, 10.991], [1.216, 6.734, 6.275], [0.337, 9.888, 12.13], [3.166, 1.352, 16.247], [4.918, 9.584, 9.765], [2.69, 1.112, 6.431], [7.267, 4.981, 13.938], [5.381, 7.401, 12.627], [9.434, 9.534, 11.442], [4.447, 8.146, 10.362], [1.041, 0.234, 13.331], [8.066, 5.465, 8.866], [3.907, 2.653, 12.668], [8.403, 0.258, 11.695], [8.619, 6.443, 6.312], [5.19, 9.317, 8.199], [2.451, 5.576, 8.622], [8.099, 9.102, 5.978], [5.138, 3.844, 22.719], [3.668, 7.345, 24.106], [2.372, 2.098, 24.481], [1.516, 3.452, 18.703], [4.815, 9.094, 24.532], [6.389, 5.824, 20.78], [8.924, 5.537, 20.593], [7.667, 3.846, 22.529], [1.299, 0.247, 19.047], [6.254, 5.594, 23.009], [1.004, 2.098, 23.006], [1.292, 2.124, 20.854], [0.041, 0.248, 14.588], [4.151, 7.367, 18.32], [1.005, 9.096, 23.004], [2.555, 7.253, 20.429], [10.066, 2.094, 24.533], [2.714, 0.365, 20.453], [9.208, 7.394, 18.796], [2.373, 9.099, 24.478], [2.371, 5.601, 24.48], [3.668, 0.345, 24.109], [8.097, 3.791, 20.46], [7.245, 8.667, 16.008], [2.659, 3.919, 20.38], [3.758, 8.977, 20.414], [1.42, 5.569, 20.899], [9.141, 2.028, 20.672], [5.242, 9.236, 19.012], [2.418, 7.346, 22.521], [1.241, 8.994, 20.893], [4.813, 5.594, 24.531], [3.823, 2.244, 20.69], [7.622, 5.598, 24.485], [9.348, 0.318, 18.682], [5.311, 2.112, 19.236], [-0.112, 3.847, 22.719], [6.674, 7.531, 18.757], [-0.111, 7.347, 22.718], [10.066, 9.096, 24.532], [8.919, 7.346, 24.111], [9.843, 8.89, 16.976], [0.563, 1.846, 17.05], [9.908, 0.38, 16.427], [5.048, 9.849, 16.967], [0.005, 9.086, 19.206], [3.667, 3.844, 24.109], [7.668, 0.346, 22.527], [9.06, 9.097, 20.629], [7.624, 2.098, 24.486], [7.669, 7.345, 22.527], [0.073, 1.983, 19.165], [6.571, 2.033, 20.862], [6.255, 2.097, 23.011], [2.136, 9.179, 16.643], [8.847, 8.091, 11.973], [9.564, 5.667, 16.842], [2.418, 0.347, 22.523], [5.14, 0.347, 22.719], [8.92, 0.345, 24.11], [-0.111, 0.346, 22.715], [1.003, 5.598, 23.005], [5.473, 5.685, 18.996], [4.814, 2.095, 24.536], [6.256, 9.096, 23.009], [7.914, 0.314, 20.397], [5.142, 7.345, 22.718], [8.918, 3.846, 24.113], [7.624, 9.099, 24.484], [7.943, 7.287, 20.464], [2.415, 3.847, 22.525], [10.065, 5.597, 24.534], [3.526, 10.074, 15.388], [3.543, 3.824, 15.525], [0.777, 3.944, 15.235], [4.062, 3.711, 18.535], [8.229, 4.166, 15.001], [6.896, 5.519, 17.25], [5.396, 9.945, 14.446], [2.5, 3.194, 16.846], [8.318, 7.284, 16.96], [2.464, 5.456, 17.282], [6.037, 2.344, 17.196], [6.488, 9.151, 20.816], [6.739, 6.258, 14.751], [3.847, 5.633, 20.253], [9.304, 7.024, 14.775], [5.706, 7.964, 14.47], [7.631, 3.602, 17.094], [2.451, 10.07, 13.725], [8.228, 1.339, 16.155], [1.426, 7.6, 18.741], [-0.201, 5.451, 14.82], [2.931, 6.63, 11.9], [6.637, 0.348, 18.833], [6.588, 3.893, 19.089], [6.325, 0.661, 16.054], [9.011, 3.31, 18.479], [2.486, 7.29, 16.884], [3.96, 7.826, 15.344]]}, "run_times": ["melt and quench of 2 cells with the learned potential PET-MAD, 64 runs (172 atoms): 4,223 to 6,069 s each on 4 vCPUs (AMD EPYC).", "r²SCAN relaxation, 127 runs (172 atoms): 439 to 5,403 s each on 16 vCPUs (AMD EPYC, Intel Xeon).", "HSE06 single point, 4 runs (172 atoms): 706 to 1,193 s each on 16 vCPUs (AMD EPYC, Intel Xeon)."]}